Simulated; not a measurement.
{"formula": "C15H14BrN2O3V", "space_group": "Pc", "property": "effective masses", "method": {"name": "r²SCAN+rVV10 without spin–orbit coupling or phonons, as the bare bands' conductivity masses, averaged over each edge's carriers at 300 K", "program": "The DFT code and BoltzTraP2 26.3.1"}, "notes": ["A carrier's mass is the harmonic mean over directions.", "The distance to the next band is the least at one k-point, among the states within 0.1 eV of the edge.", "A density-of-states mass gives the effective density of states at 300 K, and can lie under the conductivity mass where a band isn't parabolic.", "Values are capped at 50 mₑ. A heavier mass is only rough, and the interpolation's noise can make it far too light.", "Coordinates of k are in the reciprocal axes of the conventional cell.", "The remaining notes are on the crystal's structure and ground state.", "In a crystal of molecules, the gap in r²SCAN+rVV10 was typically 35 to 45% narrower than by G₀W₀ in our tests."], "structure": {"cell": {"a": 12.604, "b": 6.136, "c": 9.48, "beta": 91.77}, "sites": [["N", "2a", -0.0013, 0.1638, 0.0061], ["N", "2a", 0.1913, 0.3212, 0.9659], ["H", "2a", 0.014, 0.0561, 0.0885], ["H", "2a", 0.1571, 0.4196, 0.6048], ["H", "2a", 0.1604, 0.3139, 0.1798], ["H", "2a", 0.2859, 0.4074, 0.4593], ["H", "2a", 0.387, 0.0809, 0.0984], ["H", "2a", 0.4131, 0.3303, 0.2903], ["H", "2a", 0.5216, 0.1726, 0.5096], ["H", "2a", 0.6158, 0.0229, 0.2912], ["H", "2a", 0.6961, 0.3377, 0.7457], ["H", "2a", 0.7143, 0.2917, 0.4424], ["H", "2a", 0.8726, 0.4287, 0.8438], ["H", "2a", 0.8917, 0.1966, 0.5451], ["H", "2a", 0.9741, 0.4229, 0.1498], ["H", "2a", 0.997, 0.5038, 0.9729], ["V", "2a", 0.1167, 0.0558, 0.8597], ["C", "2a", 0.0191, 0.3885, 0.0557], ["C", "2a", 0.1369, 0.4098, 0.0867], ["C", "2a", 0.2678, 0.4326, 0.9142], ["C", "2a", 0.3243, 0.1466, 0.7464], ["C", "2a", 0.3325, 0.3616, 0.8009], ["C", "2a", 0.3938, 0.0826, 0.6408], ["C", "2a", 0.4083, 0.5058, 0.7478], ["C", "2a", 0.4682, 0.2255, 0.5903], ["C", "2a", 0.4743, 0.4378, 0.6433], ["C", "2a", 0.6932, 0.0169, 0.8371], ["C", "2a", 0.7384, 0.2192, 0.8109], ["C", "2a", 0.7486, 0.1333, 0.421], ["C", "2a", 0.8382, 0.2716, 0.8671], ["C", "2a", 0.8482, 0.0819, 0.4784], ["C", "2a", 0.8933, 0.1203, 0.9508], ["O", "2a", 0.0519, 0.1371, 0.7184], ["O", "2a", 0.0894, 0.1946, 0.3969], ["O", "2a", 0.2559, 0.0054, 0.7933], ["Br", "2a", 0.5742, 0.368, 0.065]], "relaxed_in": "r²SCAN+rVV10", "starting_structure": "a measured one from the Crystallography Open Database"}, "values": {"electron_mass_mₑ": 31, "electron_masses_by_direction_mₑ": {"along c": 14, "along b": 46, "normal to the bc plane": "over 50"}, "electron_density_of_states_mass_mₑ": 14, "effective_density_of_conduction_states_at_300_K_per_cm3": 1.4e+21, "conduction_bottom_at": "zone-boundary point k = (0, 0.5, 0)", "distance_to_the_next_conduction_band_eV": 0.0, "hole_mass_mₑ": 7.8, "hole_masses_by_direction_mₑ": {"at 14° from [10−1]": 3.1, "along b": 26, "at 22° from the normal to the ab plane": 35}, "hole_density_of_states_mass_mₑ": 13, "effective_density_of_valence_states_at_300_K_per_cm3": 1.1e+21, "valence_top_at": "near k = (0.5, 0.27, 0)", "distance_to_the_next_valence_band_eV": 0.0}, "ground_state": {"method": "r²SCAN+rVV10", "program": "dft", "energy_above_hull_meV_per_atom": 231, "magnetic_order": "none"}, "notes_on_the_results": {"notes": ["The conduction band comes within 0.02 eV of its bottom at a point near k = (0.5, 0.27, 0) too.", "Electrons, whose edge lies at the zone-boundary point k = (0, 0.5, 0): 13.6 mₑ along c, 45.7 along b and 1300 normal to the bc plane, with a harmonic mean of 31.2. Their band comes within 0.02 eV of that edge at a point near k = (0.5, 0.27, 0), where the gap counts as direct. Their density-of-states mass, with all bands and valleys, is 14.3 mₑ. At the edge's own wavevector, the next band lies 0.13 eV higher. Among the states within 0.1 eV of the edge, that vertical distance falls to zero."], "on_the_method": {"known_error": "We have no test on crystals of molecules or on bands as narrow as its electrons' and holes', whose masses depend strongly on the functional, and whose real carriers often hop as small polarons."}}, "run_times": {"this_property": ["r²SCAN+rVV10 single point with band energies, 7 runs (72 atoms, 12 k-points): from 9 s (bands at 1 k-point) to 4.8 min (bands at 193 k-points) on 16 vCPUs, summing to 15 min.", "BoltzTraP2, band interpolation and Boltzmann transport (72 atoms, 9 bands, 501 irreducible k-points): 15 s on 4 vCPUs (AMD EPYC).", "Together these used 4.0 vCPU-hours."]}}